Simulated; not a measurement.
{"formula": "HfZrTiNi4As4", "space_group": "Pm", "property": "electric field gradients and quadrupole couplings", "method": {"name": "r²SCAN", "program": "our DFT code", "known_error": "In our tests on 74 crystals, 83 quadrupole couplings of various elements lay typically 10% from the measured ones, and within 25% four times in five, though small ones can be far off."}, "notes": ["The gradients are for atoms at rest. Vzz is the tensor's principal value of largest size. A coupling is the size of eQVzz/h, for the isotope's tabulated quadrupole moment Q (Stone, IAEA, INDC(NDS)-0833, 2021). A site's number counts its element's sites in the structure's order.", "Spin–orbit coupling is left out, which can move the gradients at and beside Hf. In our tests it moved some heavy elements' by next to nothing, and Bi's in Bi₂Se₃ by over half.", "The gradient at Ni1, Ni2, Ni3 and Ni4 is less sure than the known error says. In our repeats of gradients over 0.3 × 10²¹ V/m² that passed our other checks, our DFT code's and VASP's sizes differed by over a quarter at 17 of 48 sites of Ni and 12 of 44 of Ir, against 4% of all others."], "caution": "Some of these results are doubtful; see the notes after them.", "values": {"sites": {"Hf": {"Vzz_1e21_V_per_m2": -9.75, "asymmetry": 0.01, "isotope": "177Hf", "quadrupole_coupling_size_MHz": 795, "highest_NQR_line_MHz": 170}, "Zr": {"Vzz_1e21_V_per_m2": -5.99, "asymmetry": 0.98, "isotope": "91Zr", "quadrupole_coupling_size_MHz": 25.5, "highest_NQR_line_MHz": 6.77}, "Ti": {"Vzz_1e21_V_per_m2": -1.92, "asymmetry": 0.86, "isotope": "49Ti", "quadrupole_coupling_size_MHz": 11.4, "highest_NQR_line_MHz": 2.26}, "Ni1": {"Vzz_1e21_V_per_m2": 0.99, "asymmetry": 0.43, "isotope": "61Ni", "quadrupole_coupling_size_MHz": 3.87, "highest_NQR_line_MHz": 1.99}, "Ni2": {"Vzz_1e21_V_per_m2": -1.19, "asymmetry": 0.52, "isotope": "61Ni", "quadrupole_coupling_size_MHz": 4.66, "highest_NQR_line_MHz": 2.43}, "Ni3": {"Vzz_1e21_V_per_m2": 3.24, "asymmetry": 0.26, "isotope": "61Ni", "quadrupole_coupling_size_MHz": 12.7, "highest_NQR_line_MHz": 6.42}, "Ni4": {"Vzz_1e21_V_per_m2": 1.77, "asymmetry": 0.65, "isotope": "61Ni", "quadrupole_coupling_size_MHz": 6.93, "highest_NQR_line_MHz": 3.7}, "As1": {"Vzz_1e21_V_per_m2": 13.8, "asymmetry": 0.82, "Vzz_axis": "at 42° to its shortest bond (to Ni)", "isotope": "75As", "quadrupole_coupling_size_MHz": 104, "highest_NQR_line_MHz": 57.5}, "As2": {"Vzz_1e21_V_per_m2": 2.73, "asymmetry": 0.14, "Vzz_axis": "at 87° to its shortest bond (to Ni)", "isotope": "75As", "quadrupole_coupling_size_MHz": 20.6, "highest_NQR_line_MHz": 10.3}, "As3": {"Vzz_1e21_V_per_m2": 4.03, "asymmetry": 0.6, "Vzz_axis": "at 54° to its shortest bond (to Ni)", "isotope": "75As", "quadrupole_coupling_size_MHz": 30.3, "highest_NQR_line_MHz": 16.0}, "As4": {"Vzz_1e21_V_per_m2": 9.86, "asymmetry": 0.24, "Vzz_axis": "towards a neighbouring Ni", "isotope": "75As", "quadrupole_coupling_size_MHz": 74.2, "highest_NQR_line_MHz": 37.4}}}, "structure": {"cell": {"a": 6.288, "b": 3.759, "c": 7.168, "beta": 90.01}, "sites": [["Hf", "1a", 0, 0, 0], ["Zr", "1b", 0.0612, 0.5, 0.6201], ["Ti", "1a", 0.5093, 0, 0.1284], ["Ni", "1a", 0.3887, 0, 0.7504], ["Ni", "1a", 0.9088, 0, 0.3686], ["Ni", "1b", 0.1645, 0.5, 0.2497], ["Ni", "1b", 0.6819, 0.5, 0.8728], ["As", "1a", 0.3037, 0, 0.4259], ["As", "1a", 0.7554, 0, 0.6793], ["As", "1b", 0.3052, 0.5, 0.9393], ["As", "1b", 0.7744, 0.5, 0.2089]], "relaxed_in": "r²SCAN", "starting_structure": "a calculated one from the Open Quantum Materials Database"}, "ground_state": {"method": "r²SCAN", "program": "our DFT code", "energy_above_hull_meV_per_atom": 14, "magnetic_order": "none"}, "notes_on_the_results": {"notes": ["By Löwdin's projections, As1's p orbital along the axis of Vzz holds 1.20 electrons, and the two across it 1.33 each on average; As3's p orbital along the axis of Vzz holds 1.32 electrons, and the two across it 1.33 each on average; As4's p orbital along the axis of Vzz holds 1.24 electrons, and the two across it 1.33 each on average. These counts move charge from anions to cations, so they compare only between sites with like neighbours, and to about 0.03 electron. In our tests an imbalance of under 0.2 electron followed the gradient poorly.", "At Hf, Zr, Ti, Ni1, Ni2, Ni3 and Ni4, a coarser mesh of k-points may change the gradient by up to a quarter, or by 0.04 × 10²¹ V/m² where it is small.", "Where the asymmetry is near 1, Vzz's sign and axis say little."]}, "run_times": {"this_property": ["Our DFT code, r²SCAN single point with electric field gradients, 2 runs (11 atoms): 28 s (512 k-points) and 60 s (1,080 k-points) on 16 vCPUs (AMD EPYC).", "Our DFT code, r²SCAN single point (11 atoms, 512 k-points): 41 s on 16 vCPUs (AMD EPYC).", "Together these used 34 vCPU-minutes."]}}